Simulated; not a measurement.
{"material": "amorphous Si₅₇B₄₃ at 2.336 g/cm³", "family": "covalent amorphous films", "design": {"base": "Si", "second": "B", "second_percent": 43, "third": null, "third_percent": 0, "fourth": null, "fourth_percent": 0, "packing": 99}, "nominal_atomic_percent": {"B": 43.0, "Si": 57.0}, "method": "One cell of this glass, which learned potentials quenched from the melt and DFT then relaxed. One cell's values scatter about the glass's. Springs hindered gas molecules from forming while it was hot, and where there is Si they also hinder any O from bonding to C or H. The density is an input. So fast a quench leaves far more dangling bonds than a real film has, and the composition may really crystallise or unmix. VASP then calculated the cells in r²SCAN+rVV10 at one k-point, without spin. A cell counts as relaxed if no force is over 0.15 eV/Å. A learned potential proposes how the ions follow a strain or a field, and directions in which it slides are pinned. That can leave one cell's modulus a fifth too high. The moduli are Voigt's averages, an upper bound. Neighbours are counted within 0.4 Å of the sum of their covalent radii but not across four-membered rings, and their means are over the atoms other than hydrogen. The mean bond length averages each kind of bond's median, and leaves out bonds to hydrogen. The formation energy is from the elements' crystals and molecules, whose runs had their own cutoff and k-meshes, with no correction. The electrons' responses are plain r²SCAN's. The spectrum is of independent electrons on a finer mesh, with the empty bands raised by HSE06's shift. The index is at 633 nm, from ε∞ in a finite field, with that spectrum's dispersion. A defect's absorption can pull a cell's index below √ε∞.", "check_against_measurements": {"summary": "Against measurements on deposited films, at their measured densities, this method's mean error, and its root-mean-square error in a change, were: Young's modulus 15% high and 31% (9 cases, and 4 with no value); index 31% high and 76% (10 cases, and 7 with no value); dielectric constant κ 4% low and 23% (13 cases, and 1 with no value). Over amorphous materials of all sorts, they were 1% high and 2% for 50 bond lengths, and 1% high and 13% for 53 coordination numbers. The index did no better than predicting no change. No formation energy or thermal conductivity was compared.", "properties": {"Young's modulus": {"bar": "missed, with an error in a change of 31%, against a bar of 22% and 143% for predicting no change", "least_change_taken_as_resolved": "37%"}, "dielectric constant κ": {"bar": "missed, with an error in a change of 23%, against a bar of 15% and 40% for predicting no change", "least_change_taken_as_resolved": "27%"}, "mean bond length": {"bar": "missed, with an error in a change of 2.7% among films, against a bar of 2% and 22% for predicting no change", "least_change_taken_as_resolved": "4%"}, "mean coordination number": {"bar": "missed, with an error in a change of 13% (15% among films), against a bar of 10% and 69% for predicting no change", "least_change_taken_as_resolved": "17%"}}, "failed": {"refractive index": "an error in a change of 76%, against a bar of 3.5% and 18% for predicting no change"}}, "atoms_in_the_cell": {"B": 44, "Si": 58}, "density_g_per_cm3": 2.336, "youngs_modulus_gpa": 153.701, "mean_coordination": 4.706, "mean_bond_length_angstrom": 2.079, "formation_energy_ev_per_atom": 0.33, "pressure_gpa": -2.645, "bulk_modulus_gpa": 93.879, "shear_modulus_gpa": 62.626, "hse06_gap_between_levels_at_gamma_ev": 0.42, "failures": ["It gave no response to a field. The electrons didn't reach self-consistency."], "structure_from_the_learned_potential": {"cubic_cell_side_angstrom": 11.437, "positions_angstrom": {"B": [[2.159, 3.631, 2.971], [6.141, 5.891, 4.21], [1.405, 4.511, 0.107], [4.167, 6.772, 6.374], [5.376, 0.837, 4.246], [7.792, 6.112, 3.688], [1.53, 5.869, 1.161], [7.734, 7.441, 10.865], [1.877, 7.459, 0.535], [5.456, 4.554, 3.266], [8.041, 6.856, 2.187], [3.013, 6.767, 1.746], [3.941, 0.049, 4.983], [10.726, 6.874, 10.05], [8.08, 2.926, 3.981], [5.666, 4.425, 5.101], [6.474, 0.259, 5.578], [3.563, 7.76, 0.298], [4.049, 0.405, 3.09], [5.467, 8.854, 4.986], [5.674, 5.888, 5.98], [0.928, 4.319, 1.859], [7.147, 8.417, 2.061], [5.337, 7.202, 5.002], [8.275, 6.232, 0.574], [4.455, 10.421, 2.143], [0.408, 3.076, 0.672], [5.71, 0.13, 2.611], [1.172, 2.359, 2.215], [4.164, 9.841, 5.544], [9.453, 7.208, 11.172], [6.866, 11.386, 3.924], [1.638, 2.971, 10.833], [10.323, 9.418, 8.011], [3.878, 8.079, 5.09], [1.138, 6.163, 10.862], [9.658, 6.816, 1.386], [0.721, 7.726, 10.306], [11.191, 8.448, 9.104], [7.269, 3.444, 5.542], [1.484, 8.691, 9.167], [6.79, 7.086, 0.945], [7.986, 5.387, 8.547], [1.539, 1.71, 0.614]], "Si": [[2.394, 1.239, 5.54], [6.93, 3.477, 2.193], [5.873, 2.377, 8.587], [9.366, 4.521, 4.019], [7.194, 1.815, 6.718], [10.223, 8.823, 1.163], [1.571, 2.791, 8.821], [6.988, 9.146, 0.227], [11.16, 6.555, 5.954], [3.175, 1.982, 2.042], [11.306, 4.253, 5.662], [3.513, 3.459, 0.162], [8.234, 9.191, 8.01], [7.401, 5.158, 6.679], [2.934, 8.576, 6.829], [7.812, 10.699, 9.937], [4.588, 9.48, 0.379], [10.943, 3.569, 7.872], [7.219, 7.192, 8.968], [9.918, 5.462, 8.872], [1.081, 9.27, 1.023], [9.276, 1.241, 9.926], [8.813, 6.53, 5.473], [5.951, 2.733, 4.213], [1.403, 0.723, 7.629], [0.559, 8.339, 7.185], [6.048, 9.542, 3.229], [7.01, 4.098, 9.724], [5.973, 0.822, 10.319], [4.909, 6.333, 0.541], [10.969, 5.729, 2.452], [9.903, 10.846, 0.007], [9.883, 2.72, 0.249], [2.476, 10.267, 2.888], [10.73, 11.199, 7.093], [1.932, 10.666, 9.344], [3.79, 3.646, 8.267], [4.76, 7.29, 8.344], [10.408, 9.219, 3.501], [8.629, 0.959, 3.767], [9.435, 1.676, 7.679], [3.706, 4.77, 2.281], [1.005, 0.725, 3.66], [4.167, 10.821, 9.964], [0.4, 7.378, 3.896], [4.795, 4.748, 10.139], [8.348, 8.192, 3.702], [8.128, 4.265, 0.331], [8.916, 0.963, 1.452], [3.808, 4.762, 6.199], [6.583, 1.27, 1.165], [4.726, 9.644, 8.03], [2.671, 7.92, 3.482], [10.488, 11.266, 4.669], [0.86, 11.348, 11.305], [2.087, 3.559, 4.973], [2.786, 7.214, 9.932], [6.438, 9.884, 6.449]]}}, "structure_relaxed_by_dft": {"cubic_cell_side_angstrom": 11.437, "positions_angstrom": {"B": [[2.162, 3.638, 2.952], [6.19, 5.881, 4.216], [1.378, 4.583, 0.088], [4.215, 6.791, 6.344], [5.362, 0.797, 4.282], [7.922, 6.047, 3.825], [1.5, 5.967, 1.1], [7.734, 7.342, 10.894], [1.874, 7.547, 0.395], [5.441, 4.561, 3.239], [8.102, 6.75, 2.234], [2.998, 6.813, 1.691], [3.915, 0.057, 4.939], [10.793, 6.951, 10.062], [7.983, 2.794, 3.949], [5.643, 4.417, 5.024], [6.477, 0.29, 5.614], [3.577, 7.763, 0.253], [3.996, 0.328, 3.106], [5.472, 8.882, 4.956], [5.693, 5.818, 5.965], [0.925, 4.338, 1.865], [7.176, 8.304, 2.137], [5.355, 7.204, 4.982], [8.325, 6.131, 0.593], [4.485, 10.408, 2.094], [0.39, 3.113, 0.687], [5.707, 0.111, 2.61], [1.177, 2.336, 2.182], [4.173, 9.863, 5.45], [9.467, 7.173, 11.174], [6.838, 11.317, 3.94], [1.617, 3.06, 10.808], [10.312, 9.451, 7.992], [3.875, 8.096, 5.069], [1.141, 6.212, 10.771], [9.692, 6.792, 1.406], [0.777, 7.865, 10.353], [11.216, 8.524, 9.086], [7.298, 3.454, 5.531], [1.527, 8.735, 9.1], [6.812, 6.976, 1.009], [8.052, 5.392, 8.576], [1.504, 1.752, 0.527]], "Si": [[2.368, 1.234, 5.474], [6.885, 3.458, 2.177], [5.894, 2.424, 8.607], [8.979, 4.429, 4.494], [7.269, 1.839, 6.773], [10.28, 8.773, 1.275], [1.587, 2.822, 8.79], [6.886, 8.991, 0.226], [11.136, 6.604, 5.987], [3.173, 1.96, 2.051], [11.24, 4.295, 5.657], [3.515, 3.343, 0.163], [8.231, 9.16, 7.939], [7.433, 5.212, 6.734], [2.938, 8.681, 6.781], [7.97, 10.82, 9.772], [4.579, 9.489, 0.313], [10.952, 3.593, 7.892], [7.222, 7.192, 8.964], [9.997, 5.526, 8.867], [0.994, 9.472, 0.786], [9.916, 0.9, 10.076], [8.734, 6.896, 5.748], [5.938, 2.689, 4.212], [1.43, 0.759, 7.564], [0.619, 8.383, 7.187], [6.026, 9.525, 3.176], [7.055, 4.115, 9.73], [6.062, 0.818, 10.279], [4.885, 6.296, 0.596], [11.238, 5.936, 2.323], [8.797, 10.323, 0.526], [9.916, 2.621, 0.253], [2.385, 10.266, 2.748], [10.754, 11.233, 7.056], [2.007, 10.729, 9.255], [3.802, 3.691, 8.269], [4.777, 7.302, 8.337], [10.449, 9.219, 3.583], [8.597, 0.882, 3.815], [9.505, 1.65, 7.831], [3.704, 4.749, 2.254], [0.961, 0.722, 3.607], [4.216, 10.862, 9.944], [0.472, 7.443, 3.96], [4.823, 4.699, 10.185], [8.467, 8.064, 3.719], [8.162, 4.15, 0.33], [8.834, 0.958, 1.511], [3.798, 4.766, 6.186], [6.52, 1.307, 1.163], [4.727, 9.626, 8.058], [2.71, 7.985, 3.428], [10.492, 11.284, 4.674], [0.695, 0.1, 11.006], [2.065, 3.555, 4.951], [2.78, 7.195, 9.831], [6.413, 9.916, 6.476]]}}, "run_times": ["melt and quenches on learned NEPs in LAMMPS, and an anneal on PET-MAD-S 1.6, 6 runs (98 to 102 atoms): 2,373 to 3,679 s each on 4 vCPUs (Intel Xeon).", "r²SCAN+rVV10 relaxation in VASP, 6 runs (98 to 102 atoms): 322 to 1,120 s each on 16 vCPUs (AMD EPYC, Intel Xeon).", "a step, with no result, 4 runs: 46 to 5,158 s each on 16 vCPUs (AMD EPYC, Intel Xeon).", "r²SCAN+rVV10 elastic constants in VASP, 6 runs (98 to 102 atoms): 464 to 851 s each on 16 vCPUs (AMD EPYC, Intel Xeon).", "HSE06 levels in VASP, 4 runs (98 to 102 atoms): 72 to 118 s each on 16 vCPUs (AMD EPYC).", "r²SCAN optical spectrum in VASP, 4 runs (98 to 102 atoms): 260 to 449 s each on 16 vCPUs (AMD EPYC)."]}